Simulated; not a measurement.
{"formula": "Mn3Pd7", "space_group": "C2/m", "property": "magnetic moments under pressure", "method": {"name": "r²SCAN, from cells of slightly less and more volume with the shape and atoms relaxed, at 0 K", "program": "dft", "known_error": "In our tests of r²SCAN on three strongly magnetic metals, the net moment's fall with pressure was within 12% of the measured one in two of them, but three times too small in YFe₂, and in 29 crystals whose d ln m/d ln V was 1 or more, another meta-GGA found no magnetic order in half, and typically differed by a factor of two in the rest."}, "notes": ["The remaining notes are on the crystal's structure and ground state.", "r²SCAN can give a metal moments that are too large, or that the real one lacks, and can choose the wrong order."], "structure": {"cell": {"a": 14.05, "b": 3.941, "c": 5.501, "beta": 102.68}, "sites": [["Mn", "2a", 0, 0, 0], ["Mn", "4i", 0.1954, 0, 0.6119], ["Pd", "2c", 0, 0, 0.5], ["Pd", "4i", 0.2028, 0, 0.1146], ["Pd", "4i", 0.3949, 0, 0.6848], ["Pd", "4i", 0.4023, 0, 0.1879]], "relaxed_in": "r²SCAN", "starting_structure": "a calculated one from the Open Quantum Materials Database"}, "values": {"log_moment_slope_with_log_volume": 0.26, "hydrostatic_bulk_modulus_GPa": 156}, "ground_state": {"method": "r²SCAN", "program": "dft", "energy_above_hull_meV_per_atom": 8, "magnetic_order": "antiferromagnetic"}, "notes_on_the_results": {"notes": ["With 2% less and more volume (steps of 0.02 in ln V), and the shape and atoms relaxed, in the same magnetic order, the pressure changes by +3.28 and −2.95 GPa, which is a bulk modulus of 156 GPa. Each 1% of volume changes a by 0.33%, b by 0.36% and c by 0.33%, and the angles too.", "The integral of the spin density's size, which is 1.41 μB per atom, changes by −0.54% when squeezed and by +0.51% when stretched, so d ln m/d ln V is 0.26."]}, "run_times": {"this_property": ["r²SCAN relaxation in a fixed cell, 9 runs (20 atoms, 324 k-points, spin-polarised): from 38 s (1 step) to 88 s (3 steps) on 16 vCPUs, summing to 9.6 min."]}}